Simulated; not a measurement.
{"formula": "Mg2C3", "space_group": "Pnnm", "property": "point defect", "of": {"defect": "Al on C's site", "site": ["C", "2a", 0, 0, 0]}, "method": {"name": "DD-RSH-CAM supercell at one k-point, with the atoms held where r²SCAN left them after a search in PBEsol, and corrected for its size", "program": "VASP 6.6.1, with our DFT code for the band gap and the permittivities, and pydefect 0.10.1 for the correction", "known_error": "Four deep acceptors' levels were 0.4 to 1.2 eV deeper than measured."}, "notes": ["VASP then ran DD-RSH-CAM on four of the defect's structures and on the perfect cell, with the atoms held. Those are the states that were stable in r²SCAN or might become so, and the hybrid hasn't tested any other charge. The valence-band top is the perfect cell's highest level, moved by r²SCAN's step from its k-point to the true top, and the gap of 3.0 eV is DD-RSH-CAM's by our DFT code. DD-RSH-CAM's share of exact exchange falls from 100% at short range to 19% at long range, which is the inverse of the crystal's electronic permittivity, and is half way between at 0.4 Å.", "The remaining notes are on the crystal's structure and ground state.", "The gap in r²SCAN is typically 20 to 30% too narrow, by our tests."], "caution": "Some of these results are doubtful; see the notes after them.", "values": {"host_band_gap_eV": 2.96, "stable_charges": null, "transition_levels": [{"charges": "+3/+2", "above_valence_band_eV": null, "below_conduction_band_eV": null}, {"charges": "+2/-1", "above_valence_band_eV": null, "below_conduction_band_eV": null}]}, "structure": {"cell": {"a": 5.264, "b": 6.401, "c": 3.718}, "sites": [["Mg", "4g", 0.3917, 0.2089, 0], ["C", "2a", 0, 0, 0], ["C", "4g", 0.207, 0.8827, 0]], "relaxed_in": "r²SCAN", "starting_structure": "a calculated one from the Materials Project"}, "ground_state": {"method": "r²SCAN", "program": "our DFT code", "energy_above_hull_meV_per_atom": 59, "magnetic_order": "none"}, "notes_on_the_results": {"notes": ["Charges from +3 to −1 were calculated, in a supercell of 80 atoms whose images lie 10.5 Å apart. There, at one mean-value k-point, away from Γ, VASP relaxed 17 defect structures with PBEsol, and then, with r²SCAN, the best at each charge that the defect held. A relaxation stops, often at its first step in the second functional, once it is predicted to gain under 4 meV more in the first or 8 meV in the second, and that gain is counted. One that runs out of steps may have up to 50 meV left. The size correction (after Kumagai and Oba) uses a static permittivity of 6.7 to 14.2 by axis. Of two sites it is on the one that is lowest at a charge of −1, by 0.83 eV in PBEsol. Its other charges were started only there, and on another site its levels may differ.", "As the Fermi level rises through the gap, the defect's charge seems to go from +3 to +2, then −1. (+3/+2) isn't settled, and came out 0.78 eV above the valence-band top and 2.18 eV below the conduction-band bottom. (+2/−1) isn't settled: at a charge of 0, the search for a trapped hole found only one that has at most a quarter of its orbital on any one atom, and whose depth this method can't give. Such a carrier can still be a small polaron that one atom shares with its neighbours. By r²SCAN or r²SCAN+rVV10, with the self-interaction taken out, most that we examined had over two thirds of their orbital on seven atoms. Whatever that state's energy, the charges +1 and −1 cross 1.10 eV above the valence-band top and 1.86 eV below the conduction-band bottom, so the acceptor level is at least that deep. The charge of +2 may not be stable at all, since the state at a charge of 0 may lie lower.", "Counting from the valence-band top, the study from r²SCAN's energies, in HSE06's gap of 2.4 eV, has (+3/+2) at 0.38 eV; (+2/−1) unsettled at 0.84 eV. That puts (+3/+2) 2.04 eV below HSE06's conduction-band bottom.", "At a charge of −1, it has 2 C at 1.79 Å, where C had 2 C at 1.32 Å. At a charge of +2, with one unpaired electron and 72% of the atoms' spin on two C, it has 5 C at 1.96 to 2.38 Å, where C had 2 C at 1.32 Å, and lies 2.2 Å off the site, and one C atom has moved 1.0 Å towards the defect's site. At a charge of +3, it has 4 C at 1.97 to 2.04 Å, where C had 2 C at 1.32 Å, and lies 2.3 Å off the site, and one C atom has moved 1.2 Å towards the defect's site.", "These further numbers aren't settled. By DD-RSH-CAM's own states, at +3, +2, +1 and −1, (+2/−1) lies 1.16 eV above the valence-band top.", "At a charge of +2 and +3 it has moved so far that it is really an interstitial beside a vacancy. Only the nearest neighbours are listed, so longer bonds may be left out."]}, "run_times": {"this_property": ["Our DFT code, r²SCAN DFPT permittivity and Born charges with their ground state (10 atoms, 120 k-points, further k-points of its own for the field's response): 8 s on 16 vCPUs (AMD EPYC).", "Our DFT code, RPA@r²SCAN dielectric matrix at one q-point with its ground state (10 atoms, 4 k-points, 1,124 empty bands, 150 eV screening cutoff): 13 s on 16 vCPUs (AMD EPYC).", "Our DFT code, DD-RSH-CAM single point (10 atoms, 90 k-points): 23 s on 16 vCPUs (AMD EPYC).", "Our DFT code, DD-RSH-CAM's screened stand-in single point with band energies (10 atoms, 90 k-points, bands at 3 k-points): 57 s on 16 vCPUs (Intel Xeon).", "Our DFT code, r²SCAN single point (10 atoms, 72 k-points): 3 s on 4 vCPUs (AMD EPYC 9R45).", "Our DFT code, HSE06 single point with band energies (10 atoms, 90 k-points, bands at 3 k-points): 19 s on 16 vCPUs (AMD EPYC).", "Our DFT code, r²SCAN single point with band energies (10 atoms, 192 k-points, bands at 4 k-points): 8 s on 4 vCPUs (Intel Xeon Platinum 8259CL).", "Our DFT code, r²SCAN DFPT Γ-point phonons, permittivity and Born charges with their ground state (10 atoms, 120 k-points, further k-points of its own for the field's response): 36 s on 4 vCPUs (AMD EPYC).", "pydefect, finite-size charge corrections, 31 runs: 2 to 4 s each on 4 vCPUs (AMD EPYC), summing to 77 s.", "Its runs, timed or not, include those on the perfect crystal, and the semilocal search for the defect's structures."]}}